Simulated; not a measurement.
{"fragment": "F", "formula": "F", "covered_by": "F*, 25 in the cell, or 16.3 a nm²", "face": "NbSi₂(10-12)", "about": "Part of a network of reactions for the thermal atomic layer deposition of NbSi2 on itself. The slab was cut from the crystal at rev-vdW-DF2's lattice (a = 4.810, c = 6.607 Å), and is 7.6 Å thick, with its lowest 52% of atoms held and Si outermost. In rev-vdW-DF2 it had the lowest surface energy, by only 1 to 3%, of 24 endings of 6 low-index faces that aren't polar, each in its smallest cell, at chemical potentials midway between those of the film's equilibria with its two neighbouring solids. In rev-vdW-DF2's tests of this slab with Cl, CO and an adatom, a finer k-mesh than the energies' moved an energy of adsorption by up to 0.006 eV (0.5%), a wider cell (where the site was the same) by 0.01 eV (1.0%), and more held layers by 0.03 eV (2.5%), where the percentages are of those energies' mean size.", "method": "Plane-wave PAW DFT in our DFT code. rev-vdW-DF2 made the structures and vibrations, from starts that learned potentials proposed, and r²SCAN+rVV10, optB88-vdW and RPBE are single points on those structures. optB88-vdW is close kin to rev-vdW-DF2, so their agreement shows little. RPBE has no dispersion, so it binds large fragments too weakly, to the slab and to each other. A star marks what is adsorbed. Energies are electronic, with no zero-point energy unless they say so. PET-MAD ran with D3 dispersion. The slab is Nb27Si60, with its lowest 45 atoms held, in a cell of 1.53 nm² by 22.5 Å, with a dipole correction. Its k-mesh is 2×2 shifted for structures and 3×3 shifted for energies, which are extrapolated from a Gaussian smearing of 0.2 eV. Each energy had a search for lower electronic states. rev-vdW-DF2's also tested for a magnet, and the other methods have spin only where it found one. In a bond or a structure the slab's atoms are marked (s) and the layer's (l), and z is from the slab's highest atom under the layer alone. Atoms count as bonded within 1.22 times the sum of their covalent radii plus 0.1 Å, and hollows of different stacking aren't told apart. Wavenumbers are with the slab held still, so by the reduced mass the stretch of a bond to one of its atoms is too low, by up to about half where that atom is much the lighter. The layer is held still too, so the stretch of a heavy atom's bond to one of its light atoms can be several times too low. The layer's copies are spectators, and whatever the equation names is added to them. Every structure has that same count, which stay whole on the slab but are arranged anew, and its energy is taken against the layer alone, as its own search arranged it, which needn't be the lowest way. What is added can squeeze the spectators into the rest of a small cell, which can cost more than on a wide face at this coverage. Only a metal atom that is added, bare or in a complex, may bond to spectators, and not if one of its ligands is their like. Any other bond to one counts as another species, and so as another step. Whether such a layer would form, or last at a process's temperature, isn't tested here.", "the_layer_alone_in_rev-vdW-DF2": {"copies_by_their_bonds": {"F to 1 Si": 13, "F to 1 Nb and 1 Si": 10, "F to 2 Nb and 1 Si": 2}, "copies_under_a_slab_atom": 3, "it_rebuilds_the_face": "It moves atoms of the slab by up to about 1.6 Å."}, "known_errors": ["Against 9 binding energies of H, O and small molecules on Ru, Rh and Ir, derived from measurements, the mean absolute error was 0.33 eV (29% of the mean size) in rev-vdW-DF2, 0.49 (43%) in r²SCAN+rVV10, 0.33 (29%) in optB88-vdW and 0.29 (25%) in RPBE. In rev-vdW-DF2, all of them were too strong. RPBE's error is mostly that of NH₃ and two alkanes, which it binds too weakly or not at all. In rev-vdW-DF2, 7 differences between them of over 0.2 eV (0.61 on average) were 25% off, and 100% had the right sign. So rev-vdW-DF2 missed our pass mark (0.2 eV and 25%, with differences under 50% off and 85% right in sign). Trends between faces are barely tested. No measured case had a halogen, a precursor or a large ligand, or was on Mo or a compound.", "That check is of clean faces. Among spectators only two values were checked, water's binding among O on Ru and CO's barrier to burning among O on Rh (with 0.44 of a layer, against the measured 0.5), and the mean absolute error was 0.18 eV (20% of the mean size) in rev-vdW-DF2, 0.33 (37%) in r²SCAN+rVV10, 0.18 (21%) in optB88-vdW and 0.27 (30%) in RPBE. These are too few for a pass.", "A lower arrangement may exist. A fragment that is no step's reactant has seldom had such a start.", "Of 161 random states and tops on covered faces, a search twice as long from another seed found one lower by over 0.1 eV for 29 (18%), by 1.12 eV at most, and only a higher one for 25. It found one for 1 of the 2 that had none.", "In 14 random cases with no spin in the narrower cells, VASP's r²SCAN+rVV10 gave the saddles' heights over their two ends within 0.008 eV of this program's on average (1.0% of their mean size), and 0.04 eV at worst."], "search": "The learned potential PET-MAD relaxed 118 starts, and then 96 changes to the lowest. Some were set aside, as one of the slab's atoms left its site (26 starts). Another learned potential relaxed the lowest again. DFT relaxed 6 of the proposed structures. The given state is from one that was taken from the path of a step.", "reaction": "F(g) → F*", "its_energy_eV": {"covered": {"rev-vdW-DF2": -5.03, "r²SCAN+rVV10": -5.12, "optB88-vdW": -5.07, "RPBE": -4.3, "range": "0.82 eV, 17% of their mean size (0.09 eV without RPBE)", "signs": "agree"}, "clean": {"rev-vdW-DF2": -5.16, "r²SCAN+rVV10": -5.08, "optB88-vdW": -5.13, "RPBE": -4.64}}, "in_rev-vdW-DF2": {"bonded": "F to 1 Si", "bonded_on_the_clean_face": "F to 1 Nb and 1 Si", "bonds_to_the_slab_Å": {"F1–Si(s)": [1.59]}, "bader_charge_e": -0.82, "work_function_eV": {"the_layer_alone": 6.68, "with_it": 6.75}, "to_the_nearest_spectators_Å": ["F1–F(l) 2.39", "F1–F(l) 2.49", "F1–F(l) 2.51"], "structure_Å": "F1 0.00 0.00 0.86; Si(s) 0.56 -0.02 -0.63; F(l) 0.34 -1.71 -0.77; F(l) -0.51 2.43 1.02; F(l) 2.20 -0.15 -0.34"}, "notes_on_the_results": {"doubts": ["F*, with the layer, moves an atom of the slab by about 2.01 Å, so it doesn't simply lie on the face as that was cut."]}, "run_times": ["a search for a fragment's layers with the learned potential PET-MAD (123 atoms): 4,929 s on 16 vCPUs (AMD EPYC).", "anneals by molecular dynamics, and relaxations with a learned potential, and not DFT (112 atoms): 161 s on one shared H100.", "relaxations with a learned potential, and not DFT, 2 runs (112 to 113 atoms): 2 to 3 s each on one shared H100.", "rev-vdW-DF2 relaxation of a slab in our DFT code, 11 runs (112 to 113 atoms): 68 to 312 s each on 16 vCPUs (AMD EPYC, Intel Xeon).", "rev-vdW-DF2 single point on a slab in our DFT code, with a search for lower electronic states, 5 runs (112 to 113 atoms): 30 to 329 s each on 16 vCPUs (AMD EPYC, Intel Xeon).", "a search for a fragment's poses with the learned potential PET-MAD (88 atoms): 56 s on 16 vCPUs (AMD EPYC).", "a search for a fragment's poses among spectators with the learned potential PET-MAD (113 atoms): 1,728 s on 16 vCPUs (Intel Xeon).", "r²SCAN+rVV10 single point on a slab in our DFT code, with a search for lower electronic states, 3 runs (112 to 113 atoms): 179 to 437 s each on 16 vCPUs (AMD EPYC).", "optB88-vdW single point on a slab in our DFT code, with a search for lower electronic states, 3 runs (112 to 113 atoms): 34 to 50 s each on 16 vCPUs (AMD EPYC).", "RPBE single point on a slab in our DFT code, with a search for lower electronic states, 3 runs (112 to 113 atoms): 45 to 67 s each on 16 vCPUs (AMD EPYC, Intel Xeon).", "rev-vdW-DF2 force constants of an adsorbate by finite differences in our DFT code (113 atoms): 145 s on 16 vCPUs (AMD EPYC)."]}